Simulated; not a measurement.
{"formula": "La2NpTaN6", "space_group": "P2_1/c", "property": "relaxed structure and formation energy", "method": {"name": "r²SCAN", "program": "dft", "known_error": "On compounds of Pa to Cm in our tests, with or without rVV10, it missed over 50 measured formation enthalpies by 0.07 to 0.08 eV per atom and 147 volumes by 2.2% on average."}, "notes": ["A learned potential took the relaxation's first steps, and DFT finished it. No distortion of lower symmetry was looked for, except any that an order of spins or orbitals brings, so the crystal may be unstable against one.", "The values with spin–orbit coupling rest on a further run, with no atom moved. All the others leave it out. With Pa to Cm we haven't tested the coupling's effect on the formation energy against measurement, and it can differ much between functionals and between programs.", "The hull is built from a list of measured and predicted phases of these elements, in the same method. Most of those were relaxed by a learned potential and then loosely by DFT, which in a few left the potential's cell as it was.", "In our tests the cohesive energies of 22 transition metals missed by 0.4 eV per atom on average, and a compound carries its elements' errors in proportion.", "In our tests the cohesive energies of Th to Cm missed by up to 1 eV per atom.", "A label such as N1 counts that element's sites, in the structure's order.", "Our list of phases has no other structure of this formula, so none was compared.", "Neptunium has no stable isotope, so this crystal is radioactive.", "Its two gaps alone don't show whether spin–orbit coupling has inverted the bands.", "With spin–orbit coupling a gap in r²SCAN is usually too narrow, unless the bands are inverted, so it needn't be nearer the real one than the gap without."], "caution": "Some of these results are doubtful; see the notes after them.", "structure": {"cell": {"a": 5.852, "b": 5.793, "c": 10.059, "beta": 125.46}, "sites": [["La", "4e", 0.2566, 0.0206, 0.751], ["Np", "2a", 0, 0, 0], ["Ta", "2d", 0.5, 0, 0.5], ["N", "4e", 0.1713, 0.0093, 0.2511], ["N", "4e", 0.2721, 0.7229, 0.0439], ["N", "4e", 0.3177, 0.2219, 0.0411]], "relaxed_in": "r²SCAN", "before_relaxation": {"source": "a calculated one from the Alexandria database", "space_group": "P2_1/c", "cell": {"a": 5.869, "b": 5.82, "c": 10.098, "beta": 125.43}, "sites": [["La", "4e", 0.257, 0.0247, 0.751], ["Np", "2a", 0, 0, 0], ["Ta", "2d", 0.5, 0, 0.5], ["N", "4e", 0.1685, 0.0118, 0.251], ["N", "4e", 0.2702, 0.7194, 0.0455], ["N", "4e", 0.3218, 0.2176, 0.042]]}}, "values": {"formation_energy_eV_per_atom": -1.437, "energy_above_hull_meV_per_atom": 58, "cohesive_energy_eV_per_atom": 6.33, "band_gap_eV": 0.5, "gap_is_direct": false, "least_direct_gap_eV": 0.53, "density_g_per_cm3": 9.32, "volume_Å3_per_atom": 13.89, "magnetic_order": "none", "formation_energy_with_spin_orbit_eV_per_atom": -1.473, "band_gap_with_spin_orbit_eV": 0.27, "least_direct_gap_with_spin_orbit_eV": 0.38, "dimensions_of_bonding": 3, "is_polar": false, "nearest_neighbours_Å": {"Ta–N": 2.08, "Np–N": 2.1, "La–N": 2.5}, "neighbours": {"La": "12 N at 2.50 to 3.39 Å, 4 Ta at 3.45 to 3.64 Å and 4 Np at 3.46 to 3.65 Å [distorted LaN₁₂ cuboctahedron]", "Np": "6 N (2 at 2.10, 2 at 2.11 and 2 at 2.12 Å) and 8 La at 3.46 to 3.65 Å [NpN₆ octahedron]", "Ta": "6 N (2 at 2.08, 2 at 2.09 and 2 at 2.10 Å) and 8 La at 3.45 to 3.64 Å [TaN₆ octahedron]", "N1": "1 Ta at 2.09 Å, 1 Np at 2.11 Å and 3 La (1 at 2.50, 1 at 2.77 and 1 at 3.11 Å)", "N2": "1 Ta at 2.08 Å, 1 Np at 2.12 Å and 3 La (1 at 2.56, 1 at 2.73 and 1 at 3.02 Å)", "N3": "1 Np at 2.10 Å, 1 Ta at 2.10 Å and 3 La (1 at 2.55, 1 at 2.77 and 1 at 2.97 Å)"}, "lowest_mixture_of_other_formulas": [{"formula": "LaNpN3", "space_group": "Pnma", "share_of_atoms": 0.5, "formation_energy_eV_per_atom": -1.557, "structure_is_by_analogy": true}, {"formula": "La3Ta2N6", "space_group": "I4/mmm", "share_of_atoms": 0.367, "formation_energy_eV_per_atom": -1.643, "structure_is_from": "the Materials Project"}, {"formula": "Ta3N5", "space_group": "Cmcm", "share_of_atoms": 0.089, "formation_energy_eV_per_atom": -1.274, "structure_is_from": "the Materials Project"}, {"formula": "N2", "space_group": "Pa-3", "share_of_atoms": 0.044, "formation_energy_eV_per_atom": -0.016, "structure_is_from": "the Materials Project"}], "energy_above_that_mixture_meV_per_atom": 58}, "notes_on_the_results": {"notes": ["With a gap as narrow as this crystal's, r²SCAN can put the wrong valley lowest, as it does in Ge.", "Through its 12 N, La shares faces with 6 La, 4 Np and 4 Ta, and corners with 12 La. Through its 6 N, Np shares faces with 8 La, and corners with 6 Ta. Through its 6 N, Ta shares faces with 8 La, and corners with 6 Np.", "The formation energy is relative to double hcp La, α-Np, bcc Ta and N₂ molecules.", "No moments survive from a start with parallel spins.", "The band gap is indirect, from a point near k = (0.37, 0.24, −0.29) to the zone-boundary point k = (0.5, 0, 0). The least direct gap lies at a point near k = (0.38, 0.23, −0.29). Here k is in the reciprocal axes of the conventional cell.", "At its size, the gap in r²SCAN is typically 20 to 40% too narrow, by our tests, and can be under half the real one."]}, "run_times": {"relaxation_and_ground_state": ["The learned potential PET-OMat, first guess at the structure, which DFT may not use (20 atoms): 8 s on 4 vCPUs (AMD EPYC).", "r²SCAN single point, 2 runs (20 atoms): 25 s (48 k-points) and 99 s (36 k-points, spin-polarised) on 4 vCPUs (Intel Xeon).", "r²SCAN single point, 3 runs (20 atoms): from 13 s (192 k-points) to 54 s (36 k-points, spin-polarised) on 16 vCPUs, summing to 99 s.", "r²SCAN relaxation (20 atoms, 72 k-points, 10 steps): 2.0 min on 16 vCPUs (Intel Xeon).", "r²SCAN single point with band energies, 2 runs (20 atoms, 90 k-points): 8 s (bands at 47 k-points) and 17 s (bands at 151 k-points) on 16 vCPUs (AMD EPYC).", "r²SCAN+SOC single point with band energies, 2 runs (20 atoms, 48 k-points): 1.8 min (bands at 16 k-points) and 21 min (with a search for the band edges over many further k-points) on 16 vCPUs (Intel Xeon).", "Together these used 7.2 vCPU-hours."]}}